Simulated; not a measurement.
{"formula": "Ti4TaRu", "space_group": "C2/m", "property": "relaxed structure and formation energy", "method": {"name": "r²SCAN", "program": "dft", "known_error": "On alloys and other crystals with few anions or none in our tests, it missed measured formation enthalpies by 0.05 eV per atom and volumes by 1.5% on average. Its competing phases and elements may have used any of our builds. Put on one zero, their energies agreed within 0.13 meV per atom in nine of ten, but about one magnetic run in fifty ended in another state."}, "notes": ["A learned potential took the relaxation's first steps, and DFT finished it. No distortion of lower symmetry was looked for, except any that an order of spins or orbitals brings, so the crystal may be unstable against one.", "The values with spin–orbit coupling rest on a further run, with no atom moved and the spins started along c. All the others leave it out.", "The hull is built from a list of measured and predicted phases of these elements, in the same method. Most of those were relaxed by a learned potential and then loosely by DFT, which in a few left the potential's cell as it was.", "In our tests the cohesive energies of 22 transition metals missed by 0.4 eV per atom on average, and a compound carries its elements' errors in proportion.", "The states at the Fermi level are averaged over about 0.1 eV.", "A label such as Ti1 counts that element's sites, in the structure's order.", "The formation energy is relative to ω-Ti (lower in r²SCAN than its usual form), bcc Ta and hcp Ru.", "Our list of phases has no other structure of this formula, so none was compared."], "caution": "Some of these results are doubtful; see the notes after them.", "values": {"formation_energy_eV_per_atom": -0.259, "energy_above_hull_meV_per_atom": 32, "cohesive_energy_eV_per_atom": 5.76, "band_gap_eV": 0.0, "states_at_fermi_level_per_eV_per_atom": 1.07, "unenhanced_sommerfeld_coefficient_mJ_per_K2_per_mol_of_atoms": 2.53, "density_g_per_cm3": 8.04, "volume_Å3_per_atom": 16.3, "magnetic_order": "antiferromagnetic", "kind_of_order_is_decided_in_this_method": false, "net_moment_μB_per_formula_unit": 0.0, "formation_energy_with_spin_orbit_eV_per_atom": -0.262, "band_gap_with_spin_orbit_eV": 0.0, "states_at_fermi_level_with_spin_orbit_per_eV_per_atom": 1.1, "dimensions_of_bonding": 3, "is_polar": false, "nearest_neighbours_Å": {"Ti–Ru": 2.53, "Ti–Ti": 2.7, "Ta–Ru": 2.76}, "neighbours": {"Ti1": "3 Ru (1 at 2.53 and 2 at 3.34 Å), 8 Ti (7 at 2.70 to 3.04 and 1 at 3.44 Å) and 3 Ta (2 at 2.84 and 1 at 3.14 Å)", "Ti2": "8 Ti at 2.70 to 3.04 Å, 3 Ru (2 at 2.72 and 1 at 3.33 Å) and 3 Ta (1 at 2.83 and 2 at 3.17 Å)", "Ta": "2 Ru at 2.76 Å and 12 Ti at 2.83 to 3.17 Å", "Ru": "12 Ti (6 at 2.53 to 2.72 and 6 at 3.33 to 3.34 Å) and 2 Ta at 2.76 Å"}, "lowest_mixture_of_other_formulas": [{"formula": "Ti4Ru", "space_group": "R-3m", "share_of_atoms": 0.833, "formation_energy_eV_per_atom": -0.348, "structure_is_by_analogy": true}, {"formula": "Ta", "space_group": "P-42_1m", "share_of_atoms": 0.167, "formation_energy_eV_per_atom": -0.01, "lies_below_the_elements_reference": true, "structure_is_from": "the Materials Project"}], "energy_above_that_mixture_meV_per_atom": 32}, "structure": {"cell": {"a": 9.523, "b": 4.512, "c": 5.517, "beta": 124.41}, "sites": [["Ti", "4i", 0.3078, 0, 0.6636], ["Ti", "4i", 0.3448, 0, 0.1859], ["Ta", "2a", 0, 0, 0], ["Ru", "2c", 0, 0, 0.5]], "relaxed_in": "r²SCAN", "before_relaxation": {"source": "a calculated one from the Alexandria database", "space_group": "C2/m", "cell": {"a": 9.557, "b": 4.501, "c": 5.561, "beta": 124.73}, "sites": [["Ti", "4i", 0.3108, 0, 0.6656], ["Ti", "4i", 0.3441, 0, 0.1864], ["Ta", "2a", 0, 0, 0], ["Ru", "2c", 0, 0, 0.5]]}}, "notes_on_the_results": {"notes": ["The magnetic order is undecided, since the lowest states are too close to rank with confidence. DFT often gives a metal weak moments that the real one lacks, so this one's may not be real."]}, "run_times": {"relaxation_and_ground_state": ["The learned potential PET-MAD, first guess at the structure, which DFT may not use (6 atoms): 14 s on 4 vCPUs (AMD EPYC).", "r²SCAN single point, 14 runs (6 atoms): from 10 s (384 k-points, light settings) to 31 s (384 k-points, spin-polarised, light settings) on 4 vCPUs (AMD EPYC), summing to 5.8 min.", "r²SCAN single point, 2 runs (spin-polarised): 12 s (12 atoms, 192 k-points, light settings) and 29 s (6 atoms, 972 k-points) on 16 vCPUs (AMD EPYC).", "r²SCAN relaxation, 3 runs (6 atoms, spin-polarised): from 28 s (400 k-points, 7 steps) to 76 s (972 k-points, 6 steps) on 16 vCPUs (AMD EPYC), summing to 2.2 min.", "r²SCAN single point with band energies (6 atoms, 972 k-points, bands at 614 k-points, spin-polarised): 47 s on 16 vCPUs (AMD EPYC).", "r²SCAN single point with density of states (6 atoms, 240 k-points, 1,920-point k-mesh for the density of states, spin-polarised): 26 s on 16 vCPUs (AMD EPYC).", "r²SCAN+SOC single point with density of states (6 atoms, 240 k-points, 1,920-point k-mesh for the density of states): 1.8 min on 16 vCPUs (AMD EPYC).", "Together these used 2.0 vCPU-hours."]}}